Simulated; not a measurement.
{"formula": "CeSi", "space_group": "Pnma", "property": "relaxed structure and ground state", "method": {"name": "vdW-DF-cx", "program": "VASP 6.6.1", "in_general": "The crystal is relaxed with density functional theory in VASP, a plane-wave PAW code, using vdW-DF-cx, a nonlocal van der Waals functional, with spin. DFT starts from a learned potential's guess (PET-MAD or PET-OMat) where that lies near the starting structure, and from the starting structure too where the guess goes far. A few collinear magnetic orders are tried wherever a moment survives, and the relaxation keeps the starting symmetry unless such an order lowers it. All this is at 0 K, for perfectly ordered crystals, without zero-point energy, spin–orbit coupling or a Hubbard U. VASP gives the energies, forces and stresses, and our own optimiser moves the atoms and the cell, with the stress corrected for the finite cutoff.", "caveats": ["A partly filled f shell can have several states, which VASP didn't search, so this one may not be the lowest. We haven't tested this functional against measurements on such crystals."]}, "notes": ["Ce's 4f electrons are in the valence. Functionals often place such levels poorly, and we haven't tested vdW-DF-cx on them.", "A partly filled f shell can have several states, which VASP didn't search, so this one may not be the lowest. We haven't tested this functional against measurements on such crystals."], "caution": "Some of these results are doubtful; see the notes after them.", "structure": {"cell": {"a": 8.145, "b": 3.851, "c": 5.779}, "sites": [["Ce", "4c", 0.1815, 0.25, 0.1146], ["Si", "4c", 0.0347, 0.25, 0.6241]], "relaxed_in": "vdW-DF-cx", "starting_structure": "a measured one from the Crystallography Open Database", "before_relaxation": {"space_group": "Pnma", "cell": {"a": 8.3, "b": 3.955, "c": 5.952}, "sites": [["Ce", "4c", 0.1794, 0.25, 0.113], ["Si", "4c", 0.0336, 0.25, 0.6205]]}}, "values": {"volume_Å3_per_atom": 22.66, "density_g_per_cm3": 6.16, "formation_energy_eV_per_atom": -0.628, "band_gap_eV": 0.0, "magnetic_order": "ferromagnetic", "net_spin_moment_μB_per_formula_unit": 0.72, "largest_atomic_spin_moment_μB": 0.59}, "measured": ["Measured at an unlisted temperature: a = 8.300 Å, b = 3.955 Å and c = 5.952 Å (Schobinger-Papamantellos and Buschow, Journal of Magnetism and Magnetic Materials 130, 242, 1994; COD 1528027). The relaxed volume is 7.2% smaller. In the measured cell, the relaxed fractional coordinates put every atom within 0.03 Å of its measured place."], "notes_on_the_results": {"notes": ["Relaxed CeSi: space group Pnma, 8 atoms in the primitive cell, 22.66 Å³ per atom, 6.16 g/cm³", "Neighbours: Ce has 7 Si at 3.01 to 3.19 Å and 8 Ce (4 at 3.65, 2 at 3.77 and 2 at 3.85 Å). Si has 2 Si at 2.47 Å (103° apart) and 7 Ce at 3.01 to 3.19 Å.", "Formation energy: −0.628 eV per atom, from fcc Ce (space group Fm-3m) and Si (space group Fd-3m).", "Magnetism: undecided, since the lowest states are too close to rank with confidence. One has opposed spins and no net moment, and the results here are for another, which is ferromagnetic, with a net moment of 0.72 μB per formula unit (μ₀M = 0.186 T). The moments within atomic spheres, whose radii are about 0.4 of each atom's shortest bond and so grow with it, are Ce 0.59 μB.", "This is the lowest state found from 14 collinear starts. On the structure relaxed from parallel spins, rougher runs with fewer k-points give the states these energies in meV per Ce, by the share of Ce–Ce pairs that are opposed: parallel, 0; half at 3.65 Å, none at 3.77 Å and half at 4.36 Å, +4.0; half at 3.65 Å, half at 3.77 Å and none at 4.36 Å (0.4 μB on Ce), +5.9; half at 3.65 Å, all at 3.77 Å and half at 4.36 Å (0.4 μB on Ce), +7.4; all at 3.65 Å, none at 3.77 Å and all at 4.36 Å (0.4 μB on Ce), +8.8. With the full k-points, and relaxed only where that promised a gain, the best other state lies 4.8 meV per Ce higher. The list leaves out further states, from +8.0 up.", "Band gap (vdW-DF-cx): none, so it is a metal. The density of states at the Fermi level, averaged over about 0.1 eV, is 2.90 per eV per atom. Its spin polarisation is 58%, in favour of the majority spin."]}, "run_times": {"this_calculation": ["VASP, vdW-DF-cx single point, 12 runs (8 atoms): from 34 s (36 k-points, spin-polarised, light settings) to 41 min (120 k-points, spin-polarised, light settings) on 16 vCPUs, summing to 61 min.", "VASP, vdW-DF-cx single point, 9 runs (16 atoms, spin-polarised): from 2.3 min (64 k-points, light settings) to 9.0 min (128 k-points) on 32 vCPUs, summing to 36 min.", "The learned potential PET-OMat, finite-difference Hessian to precondition DFT's relaxation (8 atoms): 8 s on 4 vCPUs (Intel Xeon).", "VASP, vdW-DF-cx relaxation (8 atoms, 108 k-points, spin-polarised, 5 steps): 8.7 min on 16 vCPUs (AMD EPYC).", "VASP, vdW-DF-cx single point with band energies (8 atoms, 256 k-points, bands at 137 k-points, spin-polarised): 5.2 min on 16 vCPUs (AMD EPYC).", "Together these used 39 vCPU-hours."]}}